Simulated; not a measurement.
{"formula": "Ga3AlP4", "space_group": "I-42m", "property": "barrier to an ion's migration", "of": {"ion": "Al", "charge": 3, "mechanism": "interstitial", "path": "the easiest"}, "method": {"name": "HSE06 in a supercell, on paths from nudged elastic bands in the learned potential PET-MAD", "program": "The DFT code, with UPET 0.3.1 and ASE 3.30 for the paths", "known_error": "In our tests on 21 barriers of charged defects in insulators, nearly all of them vacancies, HSE06 missed the measured one by 0.16 eV on average and was too low in 17, where r²SCAN missed by 0.13 eV; none of those had a charge of over 2, for which supercells err more."}, "notes": ["The barrier is the least energy, above the lowest form of one isolated interstitial, at which the hops that were found join into an endless path. The energy to make the interstitial, its binding to other defects, and zero-point motion are left out.", "The supercell has 64 atoms and repeats every 10.9 Å, with the crystal's lattice held. The interstitial is made by adding Al³⁺, against a uniform background charge, so no polaron goes with it. A real interstitial may take a lower charge than that. The lattice is r²SCAN's, and HSE06's own could give another barrier. The potential has no notion of charge, so its own energies may be those of another charge.", "The potential's own figures, the hops' lengths and the size corrections come from structures that the learned potential PET-MAD relaxed and DFT didn't. The potential was trained on r²SCAN, and has no notion of charge.", "Each energy has its own size correction, for the strain between the defect and its periodic copies, which the potential finds in a cell of 320 atoms.", "HSE06 samples the supercell's whole zone with one special k-point.", "The search follows a limited number of forms and hops, and can miss a lower path.", "Fixed settings of the search for hops, unless a run says otherwise: BFGS relaxes the defect's forms to 0.015 eV/Å or for 150 steps, whichever comes first. Each hop is first relaxed halfway along, in up to 5 of the roomiest ways past the atoms in between. Only hops that may bear on a barrier, and a few more, get a band, by one of those ways. Another way gets one only if its middle lies below that band's top, so a lower way can be missed. A band starts with 5 to 9 images between its ends, and has springs of 1 eV/Å² and the improved tangent. FIRE moves it to 0.3 eV/Å or for 25 steps, and then, with its top image climbing and looser limits for the others, to 0.04 eV/Å or for 80 steps. A band that passes a resting place is split there. A top image that hasn't settled is then moved on its own, by BFGS. A hop is given up if its ends relax to other places, if over 0.12 eV/Å is left on its top image, or if an atom jumps over 2.2 Å between images. In a larger cell BFGS relaxes each form and saddle to 0.01 eV/Å or for 110 steps, with a saddle kept from moving along its unstable mode, or along its band if none is found. It counts as lost there if its fastest atom's distance to one of its 4 nearest neighbours changes by over 0.3 Å. Any band still running 120 minutes into the search is stopped, and so is any relaxation at 180 minutes.", "Fixed settings of the denser bands in PET-MAD: up to 12 hops that still have no saddle, and may decide the easiest path or the barrier that was asked for, get such bands from two starts, and keep the lower. Those have 7 to 35 images between their ends, whatever number the run has set, and springs of 5 eV/Å². FIRE moves them whole for up to 250 steps, and only then do their top images climb, by BFGS. They are given up 220 minutes into the search, and in this potential the search's other two limits on time are 180 minutes longer than usual.", "Fixed settings of DFT's correction of a hop: it takes up to 10 quasi-Newton steps, which start from the potential's force constants and move no atom over 0.2 Å. They end once the next is predicted to change the energy by under 0.02 eV, or 0.06 after the last that is allowed, and that change is added. A saddle whose first forces reach 0.15 eV/Å (rms) is also tested by a step off it, if any step is left. HSE06 takes its own such steps after the semilocal functional's, from that one's geometry and force constants wherever it has settled the cell.", "The remaining notes are on the crystal's structure and ground state.", "The gap in r²SCAN is typically 20 to 30% too narrow, by our tests."], "caution": "Some of these results are doubtful; see the notes after them.", "values": {"barrier_eV": 1.25, "path_crosses_the_crystal": "in the ab plane", "hops_calculated_in_DFT": [{"between": "form B and form C", "length_Å": 2.23, "direction": "along ⟨221⟩", "saddle_above_the_lowest_form_eV": 1.22}, {"between": "form B and form C", "length_Å": 2.42, "direction": "along ⟨221⟩", "saddle_above_the_lowest_form_eV": 1.25}, {"between": "form A and form C", "length_Å": 2.4, "direction": "along ⟨221⟩", "saddle_above_the_lowest_form_eV": 1.28}], "energy_above_the_lowest_form_eV": {"form A": 0.0, "form B": 0.0}, "neighbours_of_the_moving_ion": {"at_the_limiting_saddle": "3 P at 2.33 Å and 2 Ga at 2.57 Å", "nearest_other_atom_there": "Al at 2.60 Å", "nearest_P_there_had_they_not_moved": "2.29 to 2.34 Å"}, "size_correction_in_the_barrier_eV": 0.02, "by_the_learned_potential_alone": {"barrier_eV": 1.23, "energies_along_the_limiting_hop_without_size_correction_eV": [0.05, 0.35, 0.98, 1.21, 1.03, 0.72, 0.62], "limiting_hop_bows_by_Å": 0.0}}, "structure": {"cell": {"a": 5.459, "c": 10.918}, "sites": [["Ga", "2a", 0, 0, 0], ["Ga", "4d", 0, 0.5, 0.25], ["Al", "2b", 0, 0, 0.5], ["P", "8i", 0.2503, 0.2503, 0.375]], "relaxed_in": "r²SCAN", "starting_structure": "a calculated one from the Alexandria database"}, "ground_state": {"method": "r²SCAN", "program": "dft", "energy_above_hull_meV_per_atom": 3, "magnetic_order": "none"}, "notes_on_the_results": {"notes": ["As the potential relaxes it, without DFT, the interstitial can rest in several forms. Form A is at (0.00, 0.50, 0.50), with 4 P at 2.37 Å, 4 Ga at 2.88 Å and 2 Al at 2.85 Å. Form B, which is 0.04 eV higher, is at (0.00, 0.00, 0.25), with 4 P at 2.37 Å, 5 Ga at 2.89 Å and 1 Al at 2.87 Å. Form C, which is 0.71 eV higher, is at (0.24, 0.24, 0.13), with 3 Ga at 2.58 Å, 6 P at 2.64 to 2.80 Å and 1 Al at 2.62 Å.", "For comparison, r²SCAN by the DFT code puts the limiting saddle 1.22 eV above the same form of the interstitial, with the same correction for the cell's size, where HSE06 has 1.25.", "On the interstitial and the saddle as r²SCAN had relaxed them, HSE06 found forces of 0.04 and 0.06 eV/Å (rms), for which the change from relaxing, under 0.02 eV, was only estimated.", "HSE06's barrier was sought only for the easiest path. In the semilocal functional, the easiest path takes 1.23 eV, and joining hops into one network in all three directions takes 1.27 eV, by a calculation that rests partly on structures which only the potential relaxed.", "In the supercell the potential has 1.21 eV for the saddle that limits its own easiest path, and on the same structures, with no atom moved, a second potential, PET-OMat, has 1.19 eV."]}, "run_times": {"this_property": ["HSE06 single point, 7 runs: from 11 s (8 atoms, 32 k-points) to 53 s (65 atoms, 1 k-point, charged cell) on 16 vCPUs (AMD EPYC), summing to 4.9 min.", "r²SCAN single point, 13 runs: from 5 s (8 atoms, 32 k-points) to 25 s (65 atoms, 1 k-point, charged cell) on 4 vCPUs (AMD EPYC), summing to 4.5 min.", "The learned potential PET-MAD, relaxations and nudged elastic bands for an interstitial's hops, then single points of the smaller cell in PET-OMat (65 atoms, at least 3 paths, minima and saddles relaxed again with 321 atoms): 1.8 min on 16 vCPUs (AMD EPYC).", "The learned potential PET-MAD, finite-difference Hessian to precondition DFT's steps, 5 runs (65 atoms): 43 to 59 s each on 4 vCPUs (AMD EPYC), summing to 4.5 min.", "Together these used 2.4 vCPU-hours."]}}